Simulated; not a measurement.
{"formula": "Mg3InGaO6", "space_group": "R3m", "property": "spin–orbit splittings at the band edges", "method": {"name": "r²SCAN with spin–orbit coupling", "program": "dft", "known_error": "In our tests on 11 semiconductors with no atom heavier than tellurium, r²SCAN's split-off energies were typically 5% under the measured ones (in Carrier and Wei, arXiv:cond-mat/0403409), while its gaps are usually too narrow, and its spin splittings have had only one test against measurement (Sakano et al., arXiv:1205.3005)."}, "notes": ["The bands, and so the gap, were made self-consistent with spin–orbit coupling, with no atom moved.", "Coordinates of k are in the reciprocal axes of the conventional cell.", "The remaining notes are on the crystal's structure and ground state.", "The gap in r²SCAN is typically 20 to 30% too narrow, by our tests."], "values": {"r²SCAN_gap_without_the_coupling_eV": 2.84, "r²SCAN_gap_with_the_coupling_eV": 2.84, "valence_top_at": "zone-boundary point k = (0, 0.5, 1)", "conduction_bottom_at": "Γ", "valence_spin_splitting_meV": 0, "valence_spin_splitting_coefficient_α_eV_Å": "under 0.05", "conduction_spin_splitting_meV": 0, "conduction_spin_splitting_coefficient_α_eV_Å": "under 0.05"}, "structure": {"cell": {"a": 3.319, "c": 40.596}, "sites": [["Mg", "3a", 0, 0, 0], ["Mg", "3a", 0, 0, 0.1208], ["Mg", "3a", 0, 0, 0.5169], ["In", "3a", 0, 0, 0.2584], ["Ga", "3a", 0, 0, 0.3941], ["O", "3a", 0, 0, 0.0612], ["O", "3a", 0, 0, 0.1692], ["O", "3a", 0, 0, 0.3467], ["O", "3a", 0, 0, 0.4418], ["O", "3a", 0, 0, 0.5654], ["O", "3a", 0, 0, 0.9519]], "relaxed_in": "r²SCAN", "starting_structure": "a calculated one, made by putting other elements into a structure from the Materials Project or the Crystallography Open Database and relaxing it with the learned potential PET-OMat"}, "ground_state": {"method": "r²SCAN", "program": "dft", "energy_above_hull_meV_per_atom": 52, "magnetic_order": "none"}, "notes_on_the_results": {"notes": ["Without the coupling, neither edge is a threefold level that lies clear of the other bands, so no split-off energy is given.", "Spins at the valence edge: the band's two branches lie within 1 meV of each other. Near the zone-boundary point k = (0, 0.5, 1) they have no splitting that is linear in k, or one with a coefficient under 0.05 eV Å.", "Spins at the conduction edge: the band's two branches lie within 1 meV of each other. Near Γ they have no splitting that is linear in k, or one with a coefficient under 0.05 eV Å."]}, "run_times": {"this_property": ["r²SCAN+SOC single point with band energies (11 atoms, 100 k-points, with a search for the band edges over many further k-points): 19 s on 16 vCPUs (AMD EPYC)."]}}